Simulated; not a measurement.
{"formula": "Hf2TiNi2Pd2P4", "space_group": "Pm", "property": "optical response and colour of a metal", "method": {"name": "r²SCAN", "program": "dft", "known_error": "In our tests on 21 metals, its reflectance near 633 nm missed the measured one by 4 percentage points in the median, but by 19 to 28 in copper, TiN and AuAl₂, and in an earlier test by 38 in VN."}, "notes": ["The spectrum is that of independent particles, without local fields or spin–orbit coupling. The free electrons' damping isn't calculated, but taken as 0.1 eV. The transitions between bands are smeared by 0.1 eV, and their lifetimes, which would smooth peaks and dips, are left out.", "A reflectance is a flat surface's at normal incidence, and the colour is that of its mirror reflection in daylight. They and ε are means over polarisations. The film is free-standing and has that mean ε, and the sunlight is AM1.5G. The sphere is far smaller than the wavelength, and a value for a range is a mean over photon energy."], "values": {"unscreened_plasma_energy_of_free_electrons_eV": null, "polarisation_of_plasmon_and_onset": "none, as they are those of the mean ε", "lowest_plasmon_eV": null, "interband_onset_eV": null, "reflectance_percent": {"450 nm": 46, "550 nm": 50, "633 nm": 53, "650 nm": 53}, "permittivity_at_633_nm": {"ε1": 5.4, "ε2": 24}, "interband_ε2": {"0.5 eV": 20, "0.75 eV": 22, "1 eV": 37, "1.25 eV": 27, "1.5 eV": 26, "2 eV": 23, "3 eV": 13, "5 eV": 8.7}, "colour_CIELAB": {"L*": 76, "a*": 1, "b*": 4, "C*": 5}, "sunlight_absorbed_by_an_opaque_piece_percent": 48, "daylight_through_a_10_nm_film_percent": 23, "width_of_hyperbolic_range_eV": 0.0, "absorption_of_a_small_sphere_in_water_um2_per_um3": {"400 to 700 nm": 14, "700 to 1350 nm": 3.8}, "mean_interband_ε2_from_800_to_2500_nm": 27}, "structure": {"cell": {"a": 6.269, "b": 3.703, "c": 7.135, "beta": 90.6}, "sites": [["Hf", "1a", 0, 0, 0], ["Hf", "1b", 0.0638, 0.5, 0.6202], ["Ti", "1a", 0.5027, 0, 0.1426], ["Ni", "1a", 0.8954, 0, 0.3671], ["Ni", "1b", 0.1572, 0.5, 0.2534], ["Pd", "1a", 0.3893, 0, 0.7334], ["Pd", "1b", 0.6813, 0.5, 0.8752], ["P", "1a", 0.2749, 0, 0.4115], ["P", "1a", 0.7793, 0, 0.6684], ["P", "1b", 0.2915, 0.5, 0.9559], ["P", "1b", 0.7809, 0.5, 0.2126]], "relaxed_in": "r²SCAN", "starting_structure": "a calculated one from the Open Quantum Materials Database"}, "ground_state": {"method": "r²SCAN", "program": "dft", "energy_above_hull_meV_per_atom": 37, "magnetic_order": "none"}, "notes_on_the_results": {"notes": ["In this method it is a semimetal, whose few free carriers depend on how the Fermi level is smeared. Their plasma energy comes out about 1.0 eV (1.1 along b, 1.1 at 37° from a and 0.7 at 38° from c), which is too rough to count as a value, and the plasmon gets none either.", "Up to 8 eV, the mean ε₂ of the transitions between bands has a local peak of 37 at 1.0 eV. It is already over 1 at 0.3 eV, the lowest energy that is looked at, so no onset is given.", "At 633 nm, depending on the polarisation, the reflectance runs from 49 to 57%, a contrast of 8 points.", "The absorption of a small sphere of it in water has no strong, clear peak between 0.5 and 5 eV, but rises to 44 μm² per μm³ by 5 eV. The sphere's plasmon needs ε₁ near −3.5 and a small ε₂.", "From 5.89 eV to 7.46 eV, ε₁ is negative for one polarisation and positive for another, and that is the widest of several such stretches. But to count as hyperbolic it has to be larger in size than ε₂ in both, and no such range is 0.05 eV wide. Within that stretch it comes nearest at 7.06 eV, where ε is −0.83 + 6.6i at 34° from c and 0.91 + 7.2i at 34° from a."]}, "run_times": {"this_property": ["r²SCAN single point with independent-particle optics (11 atoms, 360 k-points, 180-point k-mesh for the optics, 165 bands, k·p interpolation between the k-points): 62 s on 16 vCPUs (AMD EPYC)."]}}